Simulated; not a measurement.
{"formula": "Sr2GeSe4", "space_group": "Ama2", "property": "point defect", "of": {"defect": "La on Sr's site", "site": ["Sr", "4a", 0, 0, 0]}, "method": {"name": "r²SCAN+rVV10 supercell at one k-point, searched from several starting structures in PBEsol, corrected for its size, and set against HSE06's band edges", "program": "VASP 6.6.1, with our DFT code for the band edges and the permittivity, and pydefect 0.10.1 for the correction", "known_error": "Twenty donors' levels were 0.15 eV from measured ones on average, but the seven deeper than 0.1 eV were 0.4 off and the worst 1.4; formation energies were 0.5 eV off for Schottky and Frenkel pairs, nearly all in halides, and a like calculation of neutral oxygen vacancies was 0.8 eV off."}, "notes": ["Charges from +1 to −1 were calculated, in a supercell of 56 atoms whose images lie 12.7 Å apart. There, at one mean-value k-point, away from Γ, VASP relaxed 13 defect structures with PBEsol, and then, with r²SCAN+rVV10, the best at each charge that the defect held. A relaxation stops, often at its first step in the second functional, once it is predicted to gain under 4 meV more in the first or 8 meV in the second, and that gain is counted. One that runs out of steps may have up to 50 meV left. The size correction (after Kumagai and Oba) uses a static permittivity of 10.8 to 11.2 by axis. Of two sites it is on the one that is lowest at a charge of +1, by 0.25 eV in PBEsol. Its other charges were started only there, and on another site its levels may differ.", "The remaining notes are on the crystal's structure and ground state.", "The gap in r²SCAN+rVV10 is typically 20 to 30% too narrow, by our tests."], "caution": "Some of these results are doubtful; see the notes after them.", "values": {"host_band_gap_eV": 2.7, "stable_charges": null, "transition_levels": [{"charges": "+1/0", "above_valence_band_eV": null, "below_conduction_band_eV": null}, {"charges": "0/-1", "above_valence_band_eV": null, "below_conduction_band_eV": null}], "formation_energy_with_fermi_level_at_valence_band_top_eV": {"+1": -1.13, "0": null, "-1": 3.68}, "formation_energy_with_fermi_level_in_mid_gap_eV": null, "growth_for_these_energies": {"favours_the_defect": "most", "chemical_potentials_from_elements_at_0_K_eV": {"La": -5.4, "Sr": -4.41}, "in_equilibrium_with": ["solid SrSe from the Materials Project", "solid Sr₂Ge₂Se₅ from the Materials Project", "solid La₁₀Se₁₉ from the Materials Project"]}, "unpaired_electrons": {"+1": 0, "0": 1, "-1": 0}}, "structure": {"cell": {"a": 10.277, "b": 10.537, "c": 7.426}, "sites": [["Sr", "4a", 0, 0, 0], ["Sr", "4b", 0.25, 0.1921, 0.4456], ["Ge", "4b", 0.25, 0.2749, 0.9635], ["Se", "4b", 0.25, 0.0763, 0.8119], ["Se", "4b", 0.25, 0.4312, 0.7342], ["Se", "8c", 0.0605, 0.2828, 0.1435]], "relaxed_in": "r²SCAN+rVV10", "starting_structure": "a measured one from the Crystallography Open Database"}, "ground_state": {"method": "r²SCAN+rVV10", "program": "our DFT code", "energy_above_hull_meV_per_atom": 0, "magnetic_order": "none"}, "notes_on_the_results": {"notes": ["Aligned by the mean electrostatic potential, HSE06's valence-band top lies 0.32 eV below r²SCAN+rVV10's, and its conduction-band bottom 0.25 eV above r²SCAN+rVV10's, whose gap is 2.12 eV with the supercell's settings. Unless it is said below, a deep level stays put while those edges move, so its depth changes by that edge's shift.", "The charges' crossing (+1/−1) lies 2.41 eV above the valence-band top.", "At a charge of +1, it has 8 Se at 2.99 to 3.39 Å, where Sr had 8 Se at 3.03 to 3.55 Å. At a charge of −1, it has 8 Se at 2.84 to 3.36 Å, where Sr had 8 Se at 3.03 to 3.55 Å, and lies 0.3 Å off the site. At a charge of 0 the defect has the localised electron. 26% of its orbital is on one Ge, with 52% in all on four Se nearby. The Ge's 4 bonds to Se, of 2.35 to 2.40 Å, lengthen by 0.13 Å.", "The following capture's numbers are only for information, and aren't settled, since the energy of one of its two charges isn't. At a charge of 0 the defect can capture a hole from the valence-band top, which frees 2.29 eV. The atoms then move, by 4.8 amu^½ Å in mass-weighted distance, and give 0.63 eV to phonons, so the emission peaks at 1.66 eV. Of that relaxation, 0.16 eV is the correction for the cell's size, mostly for the ions' polarisation beyond it. The motion and its forces are only those within the cell. By the forces that set off that motion, the phonons' mean energy is 19 meV, and so the Huang–Rhys factor is 34. That makes the band 0.26 eV wide at half its height in the cold, and 0.43 eV at 300 K. The two states' parabolas cross 1.1 eV up, which is the classical barrier to capture without light. Any error in HSE06's gap passes into these energies.", "Where La has a partly filled d or f shell, its levels are less sure, since r²SCAN misplaces such a shell. At a charge of −1 the extra electrons spread widely from each of the search's usual starting structures that settled in PBEsol, whose conduction band lies too low. So four distorted starting structures were relaxed again at a k-point where that band lies 0.35 eV higher. The lowest structure that kept those electrons localised was relaxed in r²SCAN+rVV10 at the usual k-point, and kept them there too.", "At a charge of 0 the electron is loosely trapped. In our tests such ones came out up to 1.1 eV deeper than in HSE06, so that charge's energy and levels aren't settled. That charge may be the lowest in mid-gap, so the energy there isn't settled.", "These numbers aren't settled, and are only for information. The charges that came out stable are +1, 0 and −1. With the Fermi level at the valence-band top, the formation energy came out at 1.16 eV at a charge of 0. A localised carrier's energy is from an orbital of the distorted cell without it, and moves with its band edge from r²SCAN to HSE06. Counted from the valence-band top, the runs put the level (+1/0) at 2.29 eV and the level (0/−1) at 2.53 eV. In mid-gap the formation energy came out at 0.22 eV.", "With the Fermi level less than 1.13 eV above the valence-band top its energy is below zero, so it would form until it had pushed the Fermi level back.", "Only the nearest neighbours are listed, so longer bonds may be left out. HSE06 often makes so wide a gap too narrow, by a few tenths of an eV or, in the widest, by over 2 eV, so levels may lie further from one edge or both than is given, and one just inside the true gap may be missed. The edges' error also passes into the formation energies of charged states, and of those with a shallow or localised carrier."]}, "run_times": {"this_property": ["Our DFT code, r²SCAN single point, 2 runs (14 atoms): 21 s (32 k-points) and 46 s (96 k-points) on 4 vCPUs (Intel Xeon Platinum 8488C).", "Our DFT code, r²SCAN single point with band energies (14 atoms, 32 k-points, bands at 54 k-points): 19 s on 16 vCPUs (AMD EPYC).", "Our DFT code, r²SCAN single point with band energies, 2 runs (14 atoms): 19 s (32 k-points, bands at 8 k-points) and 31 s (63 k-points, bands at 4 k-points) on 4 vCPUs (AMD EPYC).", "Our DFT code, HSE06 single point with band energies (14 atoms, 32 k-points, bands at 1 k-point): 2.8 min on 16 vCPUs (AMD EPYC).", "Our DFT code, r²SCAN DFPT Γ-point phonons, permittivity and Born charges with their ground state (14 atoms, 48 k-points, further k-points of its own for the field's response): 1.7 min on 16 vCPUs (AMD EPYC).", "pydefect, finite-size charge corrections, 17 runs: 2 to 3 s each on 4 vCPUs, summing to 37 s.", "Its runs, timed or not, include those on the perfect crystal, and any on an element, but not those behind its hull of competing phases."]}}